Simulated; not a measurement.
{"material": "amorphous Si₇₈N₂₂ at 2.593 g/cm³", "family": "covalent amorphous films", "design": {"base": "Si", "second": "N", "second_percent": 22, "third": null, "third_percent": 0, "fourth": null, "fourth_percent": 0, "packing": 103}, "nominal_atomic_percent": {"N": 22.0, "Si": 78.0}, "method": "One cell of this glass, which learned potentials quenched from the melt and DFT then relaxed. One cell's values scatter about the glass's. Springs hindered gas molecules from forming while it was hot, and where there is Si they also hinder any O from bonding to C or H. The density is an input. So fast a quench leaves far more dangling bonds than a real film has, and the composition may really crystallise or unmix. VASP then calculated the cells in r²SCAN+rVV10 at one k-point, without spin. A cell counts as relaxed if no force is over 0.15 eV/Å. A learned potential proposes how the ions follow a strain or a field, and directions in which it slides are pinned. That can leave one cell's modulus a fifth too high. The moduli are Voigt's averages, an upper bound. Neighbours are counted within 0.4 Å of the sum of their covalent radii but not across four-membered rings, and their means are over the atoms other than hydrogen. The mean bond length averages each kind of bond's median, and leaves out bonds to hydrogen. The formation energy is from the elements' crystals and molecules, whose runs had their own cutoff and k-meshes, with no correction. The electrons' responses are plain r²SCAN's. The spectrum is of independent electrons on a finer mesh, with the empty bands raised by HSE06's shift. The index is at 633 nm, from ε∞ in a finite field, with that spectrum's dispersion. A defect's absorption can pull a cell's index below √ε∞.", "check_against_measurements": {"summary": "Against measurements on deposited films, at their measured densities, this method's mean error, and its root-mean-square error in a change, were: Young's modulus 15% high and 31% (9 cases, and 4 with no value); index 31% high and 76% (10 cases, and 7 with no value); dielectric constant κ 4% low and 23% (13 cases, and 1 with no value). Over amorphous materials of all sorts, they were 1% high and 2% for 50 bond lengths, and 1% high and 13% for 53 coordination numbers. The index did no better than predicting no change. No formation energy or thermal conductivity was compared.", "properties": {"Young's modulus": {"bar": "missed, with an error in a change of 31%, against a bar of 22% and 143% for predicting no change", "least_change_taken_as_resolved": "37%"}, "dielectric constant κ": {"bar": "missed, with an error in a change of 23%, against a bar of 15% and 40% for predicting no change", "least_change_taken_as_resolved": "27%"}, "mean bond length": {"bar": "missed, with an error in a change of 2.7% among films, against a bar of 2% and 22% for predicting no change", "least_change_taken_as_resolved": "4%"}, "mean coordination number": {"bar": "missed, with an error in a change of 13% (15% among films), against a bar of 10% and 69% for predicting no change", "least_change_taken_as_resolved": "17%"}}, "failed": {"refractive index": "an error in a change of 76%, against a bar of 3.5% and 18% for predicting no change"}}, "doubts": ["Its gap in r²SCAN is under 0.25 eV on the spectrum's finer mesh, and defect levels often inflate such a cell's ε∞, which here is 13.4."], "atoms_in_the_cell": {"N": 22, "Si": 78}, "density_g_per_cm3": 2.593, "youngs_modulus_gpa": 146.904, "mean_coordination": 3.72, "mean_bond_length_angstrom": 2.14, "formation_energy_ev_per_atom": -0.182, "pressure_gpa": 0.772, "bulk_modulus_gpa": 98.1, "shear_modulus_gpa": 58.742, "electronic_dielectric_constant": 13.416, "hse06_gap_between_levels_at_gamma_ev": 0.576, "failures": [], "structure_from_the_learned_potential": {"cubic_cell_side_angstrom": 11.697, "positions_angstrom": {"N": [[7.291, 1.103, 3.633], [7.017, 9.867, 2.819], [1.965, 2.003, 7.123], [7.979, 10.612, 5.343], [8.431, 7.984, 4.515], [8.011, 5.194, 4.845], [1.7, 10.887, 6.887], [8.61, 7.812, 1.672], [6.182, 3.82, 3.078], [8.619, 4.868, 1.444], [5.029, 5.28, 5.077], [6.495, 6.787, 3.167], [2.68, 0.736, 4.767], [10.249, 6.258, 3.302], [2.047, 1.418, 2.183], [7.0, 0.987, 6.883], [10.785, 6.589, 0.512], [5.356, 11.358, 4.808], [4.211, 0.436, 7.161], [5.333, 2.416, 5.323], [3.731, 3.702, 1.573], [4.642, 1.321, 2.851]], "Si": [[8.616, 4.76, 10.081], [8.603, 3.617, 5.381], [10.447, 0.819, 6.498], [7.147, 10.475, 1.095], [10.951, 2.335, 0.577], [3.955, 0.022, 3.812], [3.742, 6.817, 8.563], [9.54, 7.369, 8.233], [0.121, 6.427, 8.802], [0.76, 3.953, 11.577], [5.501, 9.446, 11.366], [10.88, 5.511, 10.798], [9.786, 8.966, 9.997], [8.819, 2.016, 3.656], [7.194, 6.191, 8.706], [2.313, 4.733, 1.467], [0.8, 0.691, 1.192], [1.454, 1.577, 3.837], [1.748, 8.136, 8.887], [4.449, 5.928, 10.581], [3.628, 1.975, 1.637], [7.432, 2.67, 7.254], [0.103, 7.044, 3.551], [10.779, 3.951, 6.048], [6.486, 5.291, 4.083], [4.37, 10.788, 8.29], [0.503, 7.662, 0.531], [0.504, 9.227, 10.524], [0.375, 0.091, 9.592], [10.697, 10.635, 1.162], [10.307, 0.506, 11.025], [10.587, 10.397, 3.447], [6.921, 11.117, 4.077], [8.841, 2.692, 9.066], [7.239, 4.988, 0.307], [4.056, 11.233, 10.555], [7.56, 8.159, 3.037], [4.676, 3.881, 6.058], [10.606, 8.986, 6.805], [2.715, 6.73, 0.359], [0.662, 9.116, 2.487], [5.292, 4.481, 1.69], [8.25, 10.455, 8.891], [5.479, 0.856, 6.107], [10.885, 0.851, 4.181], [8.221, 0.737, 10.171], [9.215, 6.452, 4.73], [8.881, 3.085, 1.552], [9.199, 9.426, 5.028], [8.982, 9.099, 0.535], [6.159, 9.417, 8.877], [2.696, 9.494, 7.285], [1.187, 2.057, 8.673], [2.39, 3.593, 6.494], [2.285, 3.627, 9.854], [0.062, 10.888, 7.473], [6.513, 6.995, 10.916], [0.58, 7.772, 5.671], [10.781, 6.2, 6.507], [5.741, 7.649, 7.393], [2.038, 5.201, 8.146], [5.808, 4.138, 8.119], [4.602, 3.562, 10.087], [2.613, 0.58, 6.48], [3.779, 6.312, 4.373], [5.891, 2.209, 3.678], [8.301, 11.549, 6.768], [2.892, 8.335, 5.231], [4.922, 1.576, 11.396], [7.172, 1.193, 0.494], [4.93, 6.719, 2.381], [0.968, 3.68, 4.717], [9.552, 6.325, 1.722], [2.936, 9.602, 3.096], [4.007, 8.475, 1.271], [10.81, 2.642, 7.917], [1.755, 5.448, 3.55], [1.825, 11.056, 11.249]]}}, "structure_relaxed_by_dft": {"cubic_cell_side_angstrom": 11.697, "positions_angstrom": {"N": [[7.285, 1.107, 3.623], [7.033, 9.867, 2.817], [1.973, 2.0, 7.138], [7.996, 10.623, 5.339], [8.423, 7.986, 4.528], [8.023, 5.192, 4.861], [1.693, 10.893, 6.903], [8.613, 7.803, 1.672], [6.183, 3.823, 3.089], [8.648, 4.868, 1.455], [5.036, 5.264, 5.095], [6.493, 6.774, 3.177], [2.659, 0.732, 4.755], [10.267, 6.273, 3.327], [2.019, 1.387, 2.167], [7.005, 0.994, 6.868], [10.809, 6.619, 0.525], [5.362, 11.358, 4.799], [4.203, 0.413, 7.126], [5.316, 2.413, 5.323], [3.737, 3.695, 1.59], [4.614, 1.325, 2.858]], "Si": [[8.609, 4.77, 10.092], [8.615, 3.613, 5.387], [10.446, 0.81, 6.526], [7.169, 10.45, 1.084], [10.991, 2.374, 0.578], [3.949, 0.009, 3.814], [3.712, 6.787, 8.558], [9.47, 7.492, 8.181], [0.13, 6.408, 8.768], [0.779, 4.013, 11.6], [5.534, 9.381, 11.357], [10.874, 5.548, 10.799], [9.812, 8.989, 9.977], [8.816, 2.012, 3.664], [7.214, 6.138, 8.65], [2.336, 4.761, 1.496], [0.788, 0.622, 1.166], [1.421, 1.557, 3.825], [1.75, 8.138, 8.896], [4.386, 5.939, 10.612], [3.602, 1.958, 1.627], [7.429, 2.678, 7.232], [0.136, 7.034, 3.592], [10.784, 3.966, 6.089], [6.494, 5.284, 4.102], [4.38, 10.776, 8.246], [0.482, 7.773, 0.543], [0.497, 9.254, 10.506], [0.386, 0.124, 9.638], [10.568, 10.771, 1.088], [10.251, 0.615, 11.0], [10.577, 10.369, 3.362], [6.927, 11.12, 4.076], [8.803, 2.712, 9.051], [7.249, 5.02, 0.331], [4.101, 11.189, 10.502], [7.553, 8.147, 3.039], [4.659, 3.865, 6.08], [10.637, 9.04, 6.771], [2.691, 6.765, 0.394], [0.685, 9.059, 2.528], [5.309, 4.47, 1.683], [8.257, 10.471, 8.897], [5.482, 0.853, 6.097], [10.868, 0.803, 4.194], [8.146, 0.773, 10.15], [9.216, 6.46, 4.745], [8.954, 3.098, 1.586], [9.212, 9.443, 4.985], [9.018, 9.076, 0.522], [6.184, 9.435, 8.713], [2.682, 9.494, 7.286], [1.163, 2.077, 8.677], [2.363, 3.578, 6.462], [2.28, 3.617, 9.878], [0.072, 10.907, 7.532], [6.515, 6.992, 10.878], [0.6, 7.786, 5.687], [10.798, 6.219, 6.513], [5.754, 7.582, 7.422], [2.033, 5.155, 8.136], [5.797, 4.101, 8.123], [4.604, 3.541, 10.09], [2.6, 0.585, 6.469], [3.776, 6.289, 4.401], [5.875, 2.212, 3.678], [8.308, 11.553, 6.775], [2.94, 8.317, 5.266], [4.901, 1.539, 11.401], [7.159, 1.165, 0.53], [4.915, 6.692, 2.398], [0.924, 3.652, 4.703], [9.583, 6.332, 1.737], [2.963, 9.569, 3.126], [4.04, 8.459, 1.3], [10.788, 2.648, 7.936], [1.769, 5.421, 3.596], [1.882, 11.004, 11.248]]}}, "run_times": ["melt and quenches on learned NEPs in LAMMPS, and an anneal on PET-MAD-S 1.6, 6 runs (100 atoms): 2,181 to 4,981 s each on 4 vCPUs (AMD EPYC, Intel Xeon).", "r²SCAN+rVV10 relaxation in VASP, 6 runs (100 atoms): 415 to 1,345 s each on 16 vCPUs (AMD EPYC).", "r²SCAN response to a field in VASP, 3 runs (100 atoms): 1,491 to 3,110 s each on 16 vCPUs (AMD EPYC).", "r²SCAN+rVV10 force constants in VASP, 3 runs (100 atoms): 507 to 954 s each on 16 vCPUs (AMD EPYC, Intel Xeon).", "r²SCAN+rVV10 elastic constants in VASP, 6 runs (100 atoms): 1,034 to 1,824 s each on 16 vCPUs (AMD EPYC).", "HSE06 levels in VASP, 4 runs (100 atoms): 89 to 177 s each on 16 vCPUs (AMD EPYC).", "r²SCAN optical spectrum in VASP, 4 runs (100 atoms): 554 to 641 s each on 16 vCPUs (AMD EPYC).", "r²SCAN response to a field in VASP, with no result: 83 s on 16 vCPUs (AMD EPYC)."]}